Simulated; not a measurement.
{"formula": "Sr3WO6", "space_group": "R-3", "property": "refractive index and optical absorption", "method": {"name": "r²SCAN by independent particles, moved to HSE06's gap, without excitons, local fields, phonons or spin–orbit coupling", "program": "dft", "known_error": "In our tests on 54 crystals with direct gaps over 1.2 eV, it missed the refractive index measured below the gap by 3% on average, while Abbe numbers were about a quarter too high, and absorption near the edge was often only half the measured."}, "notes": ["If p, d or f levels of W form a band edge, spin–orbit coupling mixes them, which can brighten a weak or forbidden transition, though not one that parity forbids.", "The onsets share the error of HSE06's gap. In our tests on 35 oxides of early transition metals to which it gave over 4 eV, HSE06's gap was always wider than the measured one, mostly an edge of absorption, by 1.0 eV on average.", "Coordinates of k are in the reciprocal axes of the conventional cell.", "The remaining notes are on the crystal's structure and ground state.", "In a wide-gap oxide of Ti, V, Nb, Ta, Mo or W, the gap in r²SCAN is typically 0 to 15% below the measured edge of absorption, by our tests."], "structure": {"cell": {"a": 9.828, "c": 11.479}, "sites": [["Sr", "18f", 0.0403, 0.2696, 0.2061], ["W", "3a", 0, 0, 0], ["W", "3b", 0, 0, 0.5], ["O", "18f", 0.0256, 0.1707, 0.9013], ["O", "18f", 0.0259, 0.1764, 0.4071]], "relaxed_in": "r²SCAN", "starting_structure": "a calculated one from the Alexandria database"}, "values": {"refractive_index_at_long_wavelengths": 1.92, "electronic_permittivity": 3.7, "refractive_index_at_589_nm": 1.97, "refractive_index_at_589_nm_by_polarisation": {"across c": 1.98, "along c": 1.95}, "birefringence_at_long_wavelengths": 0.021, "birefringence_at_589_nm": 0.022, "abbe_number": 28, "onset_of_direct_absorption_at_1_per_μm_eV": 4.95, "onset_above_band_gap_eV": 0.2, "onset_of_direct_absorption_at_10_per_μm_eV": 5.3, "direct_absorption_at_589_nm_per_μm": 0, "efficiency_of_an_ideal_solar_cell_0.5_μm_thick_by_direct_absorption_percent": 0.0}, "ground_state": {"method": "r²SCAN", "program": "dft", "energy_above_hull_meV_per_atom": 22, "magnetic_order": "none"}, "notes_on_the_results": {"notes": ["Every transition is moved up by 1.06 eV, which makes the least direct gap 4.75 eV, as in HSE06. That is also its band gap.", "The transition across r²SCAN's least direct gap, at the zone-boundary point k = (0.5, 0.5, 0), is forbidden or nearly so: its Kane energy 2|p|²/m is under 0.01 eV. The first transition at that point whose mean Kane energy is 1 eV or more lies 0.89 eV higher.", "The polarisations' onsets lie close together: their spread, from where one reaches 1 per μm to where all do, is 0.02 eV.", "Up to 12 eV, the mean ε₂, smoothed, has peaks of 8.3 at 5.9 eV, 3.0 at 7.2 eV and 2.4 at 8.5 eV.", "The remaining notes are on the crystal's structure and ground state.", "The crystal lies 22 meV per atom above another structure of this formula, one from the Materials Project in space group P1."]}, "run_times": {"this_property": ["HSE06 single point with band energies (20 atoms, 3×3×3 k-mesh, bands at 3 k-points): 36 s on 16 vCPUs (AMD EPYC).", "r²SCAN single point with independent-particle optics, 2 runs (20 atoms, 54 k-points): 21 s (1 k-point for the optics, 77 empty bands) and 9.4 min (106 empty bands) on 4 vCPUs (AMD EPYC).", "Together these used 49 vCPU-minutes."]}}